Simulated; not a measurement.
{"film": "amorphous SiO₂ of ordinary density, built by bond switching", "gas": "H₂", "method": "Plane-wave PAW DFT in VASP 6.6.1, at Γ, in fixed periodic cells with one neutral molecule or atom of the gas. The learned potential PET-MAD-S 1.6, with D3, proposed the sites and paths, and chose the optimiser's steps. Any structure here was then relaxed on r²SCAN+rVV10's own forces, with a cutoff of 400 eV and VASP's standard PAW datasets for most non-metals. Those settings also gave the vibrations, and leave multiple bonds such as N₂'s about 1% too long. Energies are single points at those structures, with more accurate datasets and a cutoff of 600 eV, in r²SCAN+rVV10, rev-vdW-DF2, PBE0-D3(BJ) and r²SCAN. The last lacks long-range dispersion, and any of them may prefer another site or path than the first's. Spin is assumed to be absent. Energies have no zero-point or thermal term, unless they say so.", "cells": "The film is modelled by 5 periodic cells, with no surface, which were chosen from 12 for a low energy and a wide gap. Each was built from chosen groups, with no dangling bond, by Wooten, Winer and Weaire's bond switching on our own rough springs, at a chosen 2.2 g/cm³, so its chemistry is assumed, and a deposited film has more defects. The learned potential PET-MAD-S 1.6 then relaxed each, with or without a brief anneal, and kept whichever of 50 or more local disturbances lowered it, and r²SCAN+rVV10 relaxed it to zero stress. This case tried 5 of them, with their atoms relaxed again in VASP.", "check_against_measurements": "This case is in the bond-switched set, which just missed. r²SCAN+rVV10's medians, with zero-point energy, were compared with measurements by marks that were set beforehand. Plain, melt-quenched amorphous SiO₂ passes, against silica glass. For He, Ne, H₂, O₂, Ar and N₂ the barriers to diffusion are off by 0.11 eV (14%) on average, and the permeabilities, at 200 to 1,000 °C, by a factor of 5. With Kr too, the permeabilities' activation energies are off by 0.16 eV (19%). Ar's barriers are too high, and O₂'s and N₂'s too low. SiO₂ of ordinary density that was built by bond switching is too open: its permeabilities are about 30 times too high, and their activation energies just miss their mark of 25%. A looser set of four barriers to diffusion, whose real films may differ from these cells, is off by 44%, and misses its mark of 35%. He's in amorphous ZrSiO₄ is within 1%, and water's is too low by under 10% in SiO₂ and by about a quarter in porous SiCOH, but H₂'s in hydrogenated carbon is six times too high. Against membranes that probably have pores or defects, with no mark, the activation energies of He and H₂ in SiC:H are six to eight times too high, and in the most methylated SiCOH, He's is about 20% too high and CO₂'s a third of the measured one. So a deposited film may pass a gas far more easily than these cells do.", "known_errors": "These are of the barrier to permeation in r²SCAN+rVV10, with percentages of the values' mean size. A case's cells scatter by 0.42 eV (37%) on average, as a standard deviation, so a median of five is itself rough. In cells of 22 films, nearly all of light elements, eight k-points or single points in a second code (our DFT code) each moved it by under 0.01 eV (under 1%) on average. Relaxing at the final settings moved it by 0.02 eV (1%), mostly through one cell that fell by a fifth. In the learned potential, eight copies of the cell with one molecule lowered it by 0.04 eV (3%) on average, and by up to 0.12 eV, in the 20 that converged. A harder search from another seed gave the same value, to 0.03 eV, in 24 of 28 cells, a lower one in two, a higher one in one, and no path in one. ", "film_alone": {"atoms_in_a_cell": {"Si": 36, "O": 72}, "density_g_per_cm3": 2.24, "median_gap_at_Γ_eV": {"r²SCAN+rVV10": 6.28, "rev-vdW-DF2": 5.5, "PBE0-D3(BJ)": 8.31, "r²SCAN": 6.41}}, "definitions": "A cell's path is the lowest that was found on which the gas can go on without end, in any one direction, through the periodic film. A window is a narrow place between two voids, and a top is a maximum of the energy along a path. The barrier to permeation is the highest top's energy minus the free gas's, and is negative where the whole path lies below that. The barrier to diffusion is that top's energy minus the cell's lowest site's, for a gas that has come to equilibrium among the sites. The gas has to stay whole, with no new covalent bond, though it may bind to a metal's ion, and H₂O, NH₃, HF and H₂ to any cation. Nothing here includes pinholes, cracks, grain boundaries, pores wider than a cell or transport after a reaction, any of which can carry far more in a real film. The potential searched the windows, dropping any hop in which the gas reacts, and it alone shows that a path joins up. DFT converged those of its tops that could be the highest, and their rivals, and then relaxed to both sides of the highest. A ring is a loop of the film's bonds at that top. The gas is followed in straight lines from the top to the minima on both sides, and may cross the smallest ring well before or after the top, which counts only if that ring is still whole. A larger ring is also named if one was found around the gas at the top. A top's lowest vibration is taken for the one along the path, and is left out. The gas's vibrations are harmonic, with the film held. One whose force constant is negative or under 0.05 eV/Å² is listed as soft, and is raised to that wherever it's used. The film's strain energy is that of its atoms as they stand, with the gas taken away, minus the relaxed film's. Two of the film's atoms count as bonded up to 0.33 Å beyond their covalent radii's sum, but not a metal to a metal, Si or Ge, nor two cations that only share an edge. A bond is listed as broken or made only if their distance also changes by more than 0.5 Å.", "cells_with_a_value": 5, "doubts": ["Some of these results are doubtful; see the notes after them."], "median_barrier_to_permeation_eV": {"r²SCAN+rVV10": 0.17, "rev-vdW-DF2": 0.2, "PBE0-D3(BJ)": 0.15, "r²SCAN": 0.25}, "methods_with_dispersion_agree_on_that": {"on_the_sign": true, "spread_eV": 0.05, "as_a_percent_of_r²SCAN+rVV10's": 29}, "median_barrier_to_diffusion_eV": {"r²SCAN+rVV10": 0.31, "rev-vdW-DF2": 0.35, "PBE0-D3(BJ)": 0.31, "r²SCAN": 0.31}, "r²SCAN+rVV10's_medians_with_the_gas's_zero-point_energy_eV": {"permeation": 0.26, "diffusion": 0.36}, "rough_permeability": {"about": "By transition-state theory at each cell's highest top alone: (kT/h) × (q_top/q_gas) × exp(−E/kT) × L²/(3V) ÷ RT. E is the barrier to permeation with no zero-point energy, L the path's repeat and V the cell's volume. q_top is the partition function of the gas's vibrations there, less the lowest, and q_gas the free ideal gas's in a unit volume, both from the bottoms of their wells. Every method takes r²SCAN+rVV10's vibrations. For a dilute gas, the flux through a film is this times the difference in pressure, divided by the thickness. It leaves out other paths and tops, tunnelling, the film's own motion and any change in the film on heating. It's therefore uncertain by a power of ten at best, and by many where the barrier is high, the film is cold or the cells differ.", "median_log10_of_mol_per_m_s_Pa": {"25 °C": {"r²SCAN+rVV10": -16.7, "rev-vdW-DF2": -17.6, "PBE0-D3(BJ)": -16.5, "r²SCAN": -18.3}, "200 °C": {"r²SCAN+rVV10": -15.3, "rev-vdW-DF2": -15.9, "PBE0-D3(BJ)": -15.2, "r²SCAN": -16.3}, "400 °C": {"r²SCAN+rVV10": -14.6, "rev-vdW-DF2": -15.0, "PBE0-D3(BJ)": -14.5, "r²SCAN": -15.3}, "900 °C": {"r²SCAN+rVV10": -13.7, "rev-vdW-DF2": -14.0, "PBE0-D3(BJ)": -13.7, "r²SCAN": -14.1}}, "r²SCAN+rVV10's_in_each_cell": {"25 °C": [-14.0, -19.1, -16.7, -16.7, -21.1], "200 °C": [-13.3, -16.7, -15.3, -15.2, -18.0], "400 °C": [-12.9, -15.4, -14.6, -14.4, -16.4], "900 °C": [-12.3, -14.0, -13.7, -13.4, -14.7]}}, "by_cell": {"cell 1": {"search": "The potential tried 72 windows and relaxed 42 hops among 40 sites, in 15,451 force calls. The path repeats after 12.2 Å. DFT was run at 3 of its 5 tops, and at 6 of rival paths.", "highest_top": {"energy_above_the_free_gas_eV": {"r²SCAN+rVV10": 0.05, "rev-vdW-DF2": 0.08, "PBE0-D3(BJ)": 0.03, "r²SCAN": 0.14}, "r²SCAN+rVV10": {"it_is": "a converged saddle", "zero-point_energy_above_the_free_gas's_eV": 0.07, "gas's_wavenumbers_per_cm": ["soft", 190, 210, 520, 4420], "gas's_bonds_Å": [0.742], "nearest_contacts_Å": "H···O 2.58, H···O 2.60, H···O 2.69, H···O 2.87, H···O 2.91, H···Si 3.11", "gas's_Bader_charge": 0.01, "from_its_centre_to_the_untouched_film's_nearest_atom_Å": 2.53, "film's_largest_move_Å": "O 0.08", "film's_strain_energy_eV": 0.02, "film's_bonds_changed": "none", "gas's_atoms_from_its_centre_Å": "H -0.12 -0.10 0.34; H 0.12 0.10 -0.34", "film's_atoms_within_4_Å_of_that_centre": "O -2.17 1.32 -0.59; O 2.15 -1.47 -0.14; O 0.38 1.75 2.24; O -0.04 -2.95 0.05; O 2.03 -0.31 2.30; Si 2.91 -0.54 0.94; O 3.09 0.94 0.32; Si -2.84 1.52 0.89; Si 1.55 -2.97 -0.29; O -2.81 0.26 1.94; Si -1.83 2.44 -1.73; Si 1.48 0.97 3.13; O -1.03 1.85 -3.03; O -2.05 2.70 1.66; Si -0.57 3.06 2.22; O -0.88 3.56 -1.09; Si -1.44 -3.61 -0.43; O -2.74 -2.86 0.19"}}, "barrier_to_diffusion_eV": {"r²SCAN+rVV10": 0.18, "rev-vdW-DF2": 0.22, "PBE0-D3(BJ)": 0.18, "r²SCAN": 0.18}, "the_step_across_that_top_in_r²SCAN+rVV10": {"gas's_move_Å": 2.5, "film's_largest_move_Å": 0.1, "smallest_ring_found_that_the_gas_passes_through": "Si₁₁O₁₁", "top_above_the_minima_on_its_two_sides,_at_the_relaxations'_settings_eV": [0.1, 0.03]}}, "cell 2": {"search": "The potential tried 71 windows and relaxed 12 hops among 37 sites, in 11,664 force calls. The path repeats after 11.5 Å. DFT was run at 2 of its 3 tops, and at 0 of rival paths.", "highest_top": {"energy_above_the_free_gas_eV": {"r²SCAN+rVV10": 0.3, "rev-vdW-DF2": 0.33, "PBE0-D3(BJ)": 0.29, "r²SCAN": 0.4}, "r²SCAN+rVV10": {"it_is": "a converged saddle", "zero-point_energy_above_the_free_gas's_eV": 0.1, "gas's_wavenumbers_per_cm": [120, 310, 360, 690, 4450], "gas's_bonds_Å": [0.739], "nearest_contacts_Å": "H···O 2.41, H···O 2.44, H···O 2.47, H···O 2.62, H···O 2.72, H···O 2.89", "gas's_Bader_charge": 0.0, "from_its_centre_to_the_untouched_film's_nearest_atom_Å": 2.12, "film's_largest_move_Å": "O 0.31", "film's_strain_energy_eV": 0.13, "film's_bonds_changed": "none", "gas's_atoms_from_its_centre_Å": "H 0.36 0.06 0.06; H -0.36 -0.06 -0.06", "film's_atoms_within_4_Å_of_that_centre": "O 0.84 -0.48 -2.23; O -0.04 0.39 2.45; O -0.86 2.39 0.73; O -1.48 -2.26 0.03; Si -0.96 1.72 2.19; O -1.69 -0.83 -2.31; Si -0.49 0.03 -2.99; Si -0.47 -1.13 2.89; O 0.21 -2.36 2.07; O 2.86 -1.18 -0.69; O -0.68 1.60 -2.72; Si -1.82 -2.27 -1.55; Si 2.11 -1.44 -2.10; Si -0.63 -3.26 1.00; O -2.03 -1.33 2.52; O -2.51 1.26 2.36"}}, "barrier_to_diffusion_eV": {"r²SCAN+rVV10": 0.43, "rev-vdW-DF2": 0.43, "PBE0-D3(BJ)": 0.42, "r²SCAN": 0.43}, "the_step_across_that_top_in_r²SCAN+rVV10": {"gas's_move_Å": 6.4, "film's_largest_move_Å": 0.0, "smallest_ring_found_that_the_gas_passes_through": "Si₇O₇", "larger_ring_found_around_the_gas_at_the_top": "Si₈O₈", "top_above_the_minima_on_its_two_sides,_at_the_relaxations'_settings_eV": [0.41, 0.41]}}, "cell 3": {"search": "The potential tried 71 windows and relaxed 22 hops among 33 sites, in 11,725 force calls. The path repeats after 11.6 Å. DFT was run at 3 of its 4 tops, and at 0 of rival paths.", "highest_top": {"energy_above_the_free_gas_eV": {"r²SCAN+rVV10": 0.13, "rev-vdW-DF2": 0.19, "PBE0-D3(BJ)": 0.12, "r²SCAN": 0.23}, "r²SCAN+rVV10": {"it_is": "a converged saddle", "zero-point_energy_above_the_free_gas's_eV": 0.11, "gas's_wavenumbers_per_cm": [230, 420, 470, 590, 4430], "gas's_bonds_Å": [0.741], "nearest_contacts_Å": "H···O 2.23, H···O 2.39, H···O 2.51, H···O 2.62, H···O 2.70, H···Si 2.81", "gas's_Bader_charge": 0.0, "from_its_centre_to_the_untouched_film's_nearest_atom_Å": 2.37, "film's_largest_move_Å": "O 0.10", "film's_strain_energy_eV": 0.04, "film's_bonds_changed": "none", "gas's_atoms_from_its_centre_Å": "H 0.06 -0.08 -0.36; H -0.06 0.08 0.36", "film's_atoms_within_4_Å_of_that_centre": "O -0.79 1.01 -2.10; O 1.66 0.98 1.75; O 0.92 -1.92 1.52; O -1.69 -1.88 0.95; O 2.26 1.43 -0.81; Si 2.75 0.73 0.55; Si -2.30 0.91 -1.52; O -2.39 1.82 -0.17; O -2.70 -0.60 -1.20; Si -0.55 -2.31 2.01; O 2.97 -0.86 0.39; Si -2.45 -2.02 -0.46; O -0.31 3.38 0.14; Si 2.50 -2.11 1.32; O -1.52 -2.93 -1.43; O -0.13 -1.73 -3.35; Si -0.08 1.82 -3.32; O -0.84 -1.52 3.39; Si -1.86 3.35 -0.29; Si 1.74 2.22 2.79; Si 2.26 2.85 -1.60"}}, "barrier_to_diffusion_eV": {"r²SCAN+rVV10": 0.26, "rev-vdW-DF2": 0.3, "PBE0-D3(BJ)": 0.27, "r²SCAN": 0.26}}, "cell 4": {"search": "The potential tried 71 windows and relaxed 12 hops among 42 sites, in 8,607 force calls. The path repeats after 12.3 Å. DFT was run at 1 of its 6 tops, and at 0 of rival paths.", "highest_top": {"energy_above_the_free_gas_eV": {"r²SCAN+rVV10": 0.17, "rev-vdW-DF2": 0.2, "PBE0-D3(BJ)": 0.15, "r²SCAN": 0.25}, "r²SCAN+rVV10": {"it_is": "a converged saddle", "zero-point_energy_above_the_free_gas's_eV": 0.09, "gas's_wavenumbers_per_cm": [170, 250, 440, 580, 4460], "gas's_bonds_Å": [0.739], "nearest_contacts_Å": "H···O 2.39, H···O 2.42, H···O 2.50, H···O 2.59, H···O 2.59, H···Si 3.02", "gas's_Bader_charge": 0.0, "from_its_centre_to_the_untouched_film's_nearest_atom_Å": 2.39, "film's_largest_move_Å": "O 0.18", "film's_strain_energy_eV": 0.04, "film's_bonds_changed": "none", "gas's_atoms_from_its_centre_Å": "H 0.12 -0.33 0.11; H -0.12 0.33 -0.11", "film's_atoms_within_4_Å_of_that_centre": "O 0.66 0.23 -2.37; O -0.25 0.31 2.60; O 1.05 2.18 1.09; O -1.04 -1.92 1.52; O -1.12 -2.31 -1.01; Si 0.70 1.60 2.57; Si -0.60 -1.24 2.90; O 2.28 1.98 -1.27; Si 2.15 0.84 -2.40; Si -1.72 -2.84 0.41; Si 2.48 2.23 0.29; O 1.54 -2.80 -1.15; Si 0.10 -2.89 -1.90; Si -0.10 -0.58 -3.55; O -1.68 -0.37 -3.35; O 3.48 1.16 1.05; O 3.25 -0.30 -2.06; O 0.19 -2.15 -3.33"}}, "barrier_to_diffusion_eV": {"r²SCAN+rVV10": 0.31, "rev-vdW-DF2": 0.35, "PBE0-D3(BJ)": 0.31, "r²SCAN": 0.31}, "the_step_across_that_top_in_r²SCAN+rVV10": {"gas's_move_Å": 5.6, "film's_largest_move_Å": 0.1, "smallest_ring_found_that_the_gas_passes_through": "Si₇O₇", "top_above_the_minima_on_its_two_sides,_at_the_relaxations'_settings_eV": [0.25, 0.28]}}, "cell 5": {"search": "The potential tried 72 windows and relaxed 28 hops among 42 sites, in 18,648 force calls. The path repeats after 11.9 Å. DFT was run at 1 of its 4 tops, and at 0 of rival paths.", "highest_top": {"energy_above_the_free_gas_eV": {"r²SCAN+rVV10": 0.41, "rev-vdW-DF2": 0.45, "PBE0-D3(BJ)": 0.38, "r²SCAN": 0.5}, "r²SCAN+rVV10": {"it_is": "a converged saddle", "zero-point_energy_above_the_free_gas's_eV": 0.11, "gas's_wavenumbers_per_cm": [190, 310, 400, 740, 4470], "gas's_bonds_Å": [0.738], "nearest_contacts_Å": "H···O 2.24, H···O 2.39, H···O 2.43, H···O 2.48, H···Si 2.91, H···Si 3.00", "gas's_Bader_charge": 0.01, "from_its_centre_to_the_untouched_film's_nearest_atom_Å": 2.13, "film's_largest_move_Å": "O 0.29", "film's_strain_energy_eV": 0.15, "film's_bonds_changed": "none", "gas's_atoms_from_its_centre_Å": "H 0.08 0.36 -0.02; H -0.08 -0.36 0.02", "film's_atoms_within_4_Å_of_that_centre": "O 1.39 -1.53 -1.21; O -1.97 0.68 1.24; O 0.73 0.88 -2.26; O 0.35 0.65 2.44; Si 1.75 -0.36 -2.29; Si -2.85 0.96 -0.07; Si -1.23 0.97 2.62; O -2.18 2.06 -1.03; O -3.16 -0.42 -0.86; Si 2.41 -2.56 -0.48; Si 1.34 -0.28 3.29; O 1.90 -2.92 1.01; O 3.23 0.23 -1.86; O 2.74 -0.53 2.53; O 0.62 -1.70 3.50; Si 0.50 2.10 -3.30"}}, "barrier_to_diffusion_eV": {"r²SCAN+rVV10": 0.53, "rev-vdW-DF2": 0.57, "PBE0-D3(BJ)": 0.53, "r²SCAN": 0.54}, "the_step_across_that_top_in_r²SCAN+rVV10": {"gas's_move_Å": 6.0, "film's_largest_move_Å": 0.0, "smallest_ring_found_that_the_gas_passes_through": "Si₈O₈", "larger_ring_found_around_the_gas_at_the_top": "Si₉O₉", "top_above_the_minima_on_its_two_sides,_at_the_relaxations'_settings_eV": [0.53, 0.53]}}}, "notes_on_the_results": {"doubts": ["The relaxations from the two sides of cell 3's highest top ended in about the same place, so DFT hasn't shown what it joins."]}, "run_times": ["r²SCAN+rVV10 relaxation and vibrations of the free gas, in VASP (2 atoms): 198 s on 16 vCPUs (AMD EPYC).", "single points in r²SCAN+rVV10, then rev-vdW-DF2, then r²SCAN, then PBE0-D3(BJ), in VASP, 16 runs (2 to 110 atoms): 162 to 1,744 s each on 16 vCPUs (AMD EPYC, Intel Xeon).", "r²SCAN+rVV10 relaxation of the film alone, in VASP, 5 runs (108 atoms): 242 to 429 s each on 16 vCPUs (AMD EPYC, Intel Xeon).", "the search for sites and paths with the learned potential PET-MAD-S 1.6, 5 runs (110 atoms): 1,346 to 4,553 s each on 16 vCPUs (AMD EPYC).", "r²SCAN+rVV10 relaxation of the gas at a site, in VASP, 20 runs (110 atoms): 153 to 566 s each on 16 vCPUs (AMD EPYC, Intel Xeon).", "r²SCAN+rVV10 search for the saddle at a top, in VASP, 16 runs (110 atoms): 262 to 1,558 s each on 16 vCPUs (AMD EPYC, Intel Xeon).", "r²SCAN+rVV10 relaxations from both sides of the highest top, in VASP, 5 runs (110 atoms): 707 to 1,369 s each on 16 vCPUs (AMD EPYC, Intel Xeon).", "single points in r²SCAN+rVV10, in VASP, 10 runs (108 atoms): 208 to 355 s each on 16 vCPUs (AMD EPYC, Intel Xeon).", "r²SCAN+rVV10 vibrations of the gas in the held film, in VASP, 10 runs (110 atoms): 492 to 1,408 s each on 16 vCPUs (AMD EPYC, Intel Xeon)."]}